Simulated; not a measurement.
{"series": "Me-amd* + H2O2* → HMe-amd* + OOH* (HMe-amd is N,N'-dimethylacetamidine, C4H10N2) (Me-amd is N,N'-dimethylacetamidinate, C4H9N2), on the clean faces of conductors", "what_changes": "the face", "about": "These values are gathered from the members' own records, and the series may have further members that aren't given here. A pair of members is compared in the methods that have both. The methods disagree on it if two put it in opposite orders, each by more than any stated margin, and it's otherwise too close to tell if one is within that margin. Signs are counted likewise. A percentage is null where the mean size is within the margin. Agreement between methods doesn't show that they're right.", "quantities": [{"quantity": "the barrier, as the rise from the reactants to the highest of them, the top and the products, in eV", "methods_and_checks": ["Plane-wave PAW DFT. rev-vdW-DF2 made the structures and vibrations, from starts that learned potentials proposed, and r²SCAN+rVV10, optB88-vdW and RPBE are single points on those structures. optB88-vdW is close kin to rev-vdW-DF2, so their agreement shows little, and RPBE has no dispersion, so it binds large fragments too weakly. A star marks what is adsorbed. Each fragment is alone in its cell on a clean face, where a film that grows is crowded and rough. Energies are electronic, with no zero-point energy unless they say so. Against 15 barriers of small molecules on Ru, Rh, Ir and NiAl, derived from measurements (three are those of functionals that match molecular beams, one of them RPBE), the mean absolute error was 0.41 eV (46% of the mean size) in rev-vdW-DF2, 0.50 (55%) in r²SCAN+rVV10, 0.35 (39%) in optB88-vdW and 0.16 (18%) in RPBE. On average rev-vdW-DF2 put the 7 from the gas 0.56 eV (77%) too low, the 5 splittings on the surface 0.29 eV (31%) too low and the 3 recombinations 0.28 eV (22%) too high. In rev-vdW-DF2, 29 differences between them of over 0.2 eV (0.87 on average) were 58% off, and 86% had the right sign. So rev-vdW-DF2 missed our pass mark (0.2 eV and 25%, with differences under 50% off and 85% right in sign). RPBE met it. Trends between faces are barely tested. No measured case had a halogen, a precursor or a large ligand, or was on Mo or a silicide."], "members": [{"member": "Co(0001)", "rev-vdW-DF2": 0.08, "r²SCAN+rVV10": 0.17, "optB88-vdW": 0.1, "RPBE": 0.44}, {"member": "Cu(111)", "note": "The minimum just before the top, with the reactants side by side, lies 0.19 eV below them apart, so the barrier from there is that much higher.", "rev-vdW-DF2": 0.0, "r²SCAN+rVV10": 0.0, "optB88-vdW": 0.0, "RPBE": 0.34}, {"member": "Ir(111)", "rev-vdW-DF2": 0.1, "r²SCAN+rVV10": 0.11, "optB88-vdW": 0.14, "RPBE": 0.45}, {"member": "Ni(111)", "rev-vdW-DF2": 0.07, "r²SCAN+rVV10": 0.15, "optB88-vdW": 0.03, "RPBE": 0.14}, {"member": "Rh(111)", "note": "Further bonds part past its top. ", "rev-vdW-DF2": 0.0, "r²SCAN+rVV10": 0.0, "optB88-vdW": 0.0, "RPBE": 0.26}], "agreement": {"margin": 0.05, "all methods but RPBE": {"on_each_member's_sign": {"agree": 2, "disagree": 0, "too_close_to_tell": 3}, "on_each_pair's_order": {"agree": 4, "disagree": 0, "too_close_to_tell": 6}}, "all methods": {"on_each_member's_sign": {"agree": 2, "disagree": 0, "too_close_to_tell": 3}, "on_each_pair's_order": {"agree": 4, "disagree": 2, "too_close_to_tell": 4}}, "r²SCAN+rVV10 against rev-vdW-DF2": {"on_each_member's_sign": {"agree": 3, "disagree": 0, "too_close_to_tell": 2}, "on_each_pair's_order": {"agree": 6, "disagree": 0, "too_close_to_tell": 4}, "mean_difference": 0.036, "mean_absolute_difference_as_percent_of_the_mean_size": null, "mean_absolute_difference_in_changes_between_members_as_percent_of_their_mean_size": 92.9}, "optB88-vdW against rev-vdW-DF2": {"on_each_member's_sign": {"agree": 2, "disagree": 0, "too_close_to_tell": 3}, "on_each_pair's_order": {"agree": 4, "disagree": 0, "too_close_to_tell": 6}, "mean_difference": 0.004, "mean_absolute_difference_as_percent_of_the_mean_size": null, "mean_absolute_difference_in_changes_between_members_as_percent_of_their_mean_size": 64.3}, "RPBE against rev-vdW-DF2": {"on_each_member's_sign": {"agree": 3, "disagree": 0, "too_close_to_tell": 2}, "on_each_pair's_order": {"agree": 4, "disagree": 2, "too_close_to_tell": 4}, "mean_difference": 0.276, "mean_absolute_difference_as_percent_of_the_mean_size": null, "mean_absolute_difference_in_changes_between_members_as_percent_of_their_mean_size": 239.3}}}, {"quantity": "the reaction's energy, in eV", "methods_and_checks": ["Plane-wave PAW DFT. rev-vdW-DF2 made the structures and vibrations, from starts that learned potentials proposed, and r²SCAN+rVV10, optB88-vdW and RPBE are single points on those structures. optB88-vdW is close kin to rev-vdW-DF2, so their agreement shows little, and RPBE has no dispersion, so it binds large fragments too weakly. A star marks what is adsorbed. Each fragment is alone in its cell on a clean face, where a film that grows is crowded and rough. Energies are electronic, with no zero-point energy unless they say so. Against 9 binding energies of H, O and small molecules on Ru, Rh and Ir, derived from measurements, the mean absolute error was 0.33 eV (29% of the mean size) in rev-vdW-DF2, 0.49 (43%) in r²SCAN+rVV10, 0.33 (29%) in optB88-vdW and 0.29 (25%) in RPBE. In rev-vdW-DF2, all of them were too strong. RPBE's error is mostly that of NH₃ and two alkanes, which it binds too weakly or not at all. In rev-vdW-DF2, 7 differences between them of over 0.2 eV (0.61 on average) were 25% off, and 100% had the right sign. So rev-vdW-DF2 missed our pass mark (0.2 eV and 25%, with differences under 50% off and 85% right in sign). Trends between faces are barely tested. No measured case had a halogen, a precursor or a large ligand, or was on Mo or a compound."], "members": [{"member": "Cu(111)", "rev-vdW-DF2": -0.12, "r²SCAN+rVV10": -0.18, "optB88-vdW": -0.15, "RPBE": -0.02}, {"member": "Ir(111)", "rev-vdW-DF2": 0.1, "r²SCAN+rVV10": 0.11, "optB88-vdW": 0.14, "RPBE": 0.45}, {"member": "Rh(111)", "rev-vdW-DF2": -0.21, "r²SCAN+rVV10": -0.18, "optB88-vdW": -0.17, "RPBE": 0.26}], "agreement": {"margin": 0.05, "all methods but RPBE": {"on_each_member's_sign": {"agree": 3, "disagree": 0}, "on_each_pair's_order": {"agree": 2, "disagree": 0, "too_close_to_tell": 1}}, "all methods": {"on_each_member's_sign": {"agree": 1, "disagree": 1, "too_close_to_tell": 1}, "on_each_pair's_order": {"agree": 2, "disagree": 1}}, "r²SCAN+rVV10 against rev-vdW-DF2": {"on_each_member's_sign": {"agree": 3, "disagree": 0}, "on_each_pair's_order": {"agree": 2, "disagree": 0, "too_close_to_tell": 1}, "mean_difference": -0.00667, "mean_absolute_difference_as_percent_of_the_mean_size": 23.3, "mean_absolute_difference_in_changes_between_members_as_percent_of_their_mean_size": 29.0}, "optB88-vdW against rev-vdW-DF2": {"on_each_member's_sign": {"agree": 3, "disagree": 0}, "on_each_pair's_order": {"agree": 2, "disagree": 0, "too_close_to_tell": 1}, "mean_difference": 0.0167, "mean_absolute_difference_as_percent_of_the_mean_size": 25.6, "mean_absolute_difference_in_changes_between_members_as_percent_of_their_mean_size": 22.6}, "RPBE against rev-vdW-DF2": {"on_each_member's_sign": {"agree": 1, "disagree": 1, "too_close_to_tell": 1}, "on_each_pair's_order": {"agree": 2, "disagree": 1}, "mean_difference": 0.307, "mean_absolute_difference_as_percent_of_the_mean_size": 214.0, "mean_absolute_difference_in_changes_between_members_as_percent_of_their_mean_size": 119.4}}}]}